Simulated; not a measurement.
{"formula": "TbMn2O5", "space_group": "Pbam", "property": "orbital make-up of the electronic states", "method": {"name": "r²SCAN+U (U = 1.7 eV on Mn), with Löwdin's projections of the states", "program": "our DFT code", "known_error": "In our tests on eleven compounds of Cr to Ni, VASP's U, which acts on other orbitals than our DFT code's, gave the d states 1 to 9 points more of the valence edge, in one made the lowest empty state another band's, and moved the d states' centre up by up to 0.4 eV and the anion's p down by up to 0.6 in the five where those were compared, while another choice of orbitals often changes a share by 10 to 60% of itself."}, "notes": ["Our DFT code projects the states on free atoms' orbitals, made orthogonal by Löwdin's method, and our own script averages over energy, so counts and shares are approximate.", "A shell's centre is the mean energy of the middle 80% of its filled states, over all its element's atoms, and its marks are the means around their 10% and 90% points. Its count includes its share of the bonds, so a formally empty shell has one too.", "What a shell has below the lowest energy that is counted, as in the 2s bands of N, O and F, is left out, so its count can be short.", "Energies are from the valence-band top, and states are counted down to −12 eV. A shell may have gaps between its marks, so its centre is a mean and needn't be a level. Weight in a distant band can pull a mark far out, and the centre too.", "The U lowers the filled states of the shell that it acts on and raises the empty ones, so these figures depend on its size.", "The shares of the highest filled and the lowest empty state are means over any states that are degenerate with them. Those within 0.3 eV can differ, since a flatter band nearby can outweigh that state.", "The rest of the states lies in shells that aren't named, such as most elements' outer s, or in no orbital, as between the atoms. Most metals' empty p shells aren't projected on, so their neighbours' counts and shares take in part of that weight.", "The d shell of Tb is wide enough to take in part of the neighbours' states, so its weight in the filled states can be too high.", "The remaining notes are on the crystal's structure and ground state.", "Tb is calculated as trivalent, with its 4f electrons held in the core, so their moment and levels are left out. Its PAW file is pslibrary's, regenerated with an added f projector that was set by agreement with VASP.", "Tb's filled 4f level can really lie above the anions' bands, and narrow the gap greatly.", "In our tests on oxides, the gap in r²SCAN with a U missed measured ones by 0.5 eV on average, and was about as often too wide as too narrow.", "r²SCAN+U can choose the wrong magnetic order, or give one to a crystal that really has none."], "caution": "The crystal's structure or ground state is in some doubt; see the notes after the results.", "values": {"filled_shells": {"Tb 5d": {"electrons_per_atom": 1.2, "centre_eV": -3.62, "lower_mark_eV": -5.6, "upper_mark_eV": -1.6}, "Mn 3d": {"electrons_per_atom": 4.8, "centre_eV": -3.81, "lower_mark_eV": -5.9, "upper_mark_eV": -1.1}, "O 2p": {"electrons_per_atom": 5.0, "centre_eV": -3.15, "lower_mark_eV": -5.5, "upper_mark_eV": -1.1}}, "shares_within_0.3_eV_of_the_valence_band_top_percent": {"O 2p": 56, "Mn 3d": 38, "the rest": 5}, "shares_within_0.3_eV_of_the_conduction_band_bottom_percent": {"Mn 3d": 56, "O 2p": 32, "Tb 5d": 3, "the rest": 8}, "shares_of_the_highest_filled_state_percent": {"O 2p": 58, "Mn 3d": 37, "the rest": 5}, "shares_of_the_lowest_empty_state_percent": {"Mn 3d": 59, "O 2p": 28, "Tb 5d": 3, "the rest": 9}}, "structure": {"cell": {"a": 7.279, "b": 8.51, "c": 5.69}, "sites": [["Tb", "4g", 0.1375, 0.3285, 0], ["Mn", "4e", 0, 0, 0.255], ["Mn", "4h", 0.0872, 0.6506, 0.5], ["O", "4f", 0, 0.5, 0.2721], ["O", "4g", 0.1622, 0.0553, 0], ["O", "4h", 0.1515, 0.0668, 0.5], ["O", "8i", 0.1043, 0.7939, 0.2433]], "relaxed_in": "r²SCAN+U (U = 1.7 eV on Mn)", "starting_structure": "a calculated one from the Materials Project"}, "ground_state": {"method": "r²SCAN+U", "program": "our DFT code", "energy_above_hull_meV_per_atom": 0, "magnetic_order_without_4f_moments": "antiferromagnetic"}, "notes_on_the_results": {"notes": ["The remaining notes are on the crystal's structure and ground state.", "The electrons with a U may settle in several states, and this is the lowest that a search found in this cell."]}, "run_times": {"this_property": ["Our DFT code, r²SCAN+U single point with density of states (64 atoms, 60 k-points, 320-point k-mesh for the density of states, spin-polarised): 30 min on 16 vCPUs (AMD EPYC)."]}}